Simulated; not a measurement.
{"formula": "CaGeSiO5", "space_group": "C2/c", "property": "band gap under pressure", "method": {"name": "r²SCAN, from cells of slightly less and more volume with the shape and atoms relaxed, at 0 K", "program": "dft", "known_error": "In our tests of r²SCAN on nine mostly stiff crystals without moments, the gap's dE/d ln V was on average 1.0 eV from the measured one and its dE/dP 7 meV per GPa, though a soft crystal's error per GPa can be many times that."}, "notes": ["The remaining notes are on the crystal's structure and ground state.", "The gap in r²SCAN is typically 20 to 30% too narrow, by our tests."], "structure": {"cell": {"a": 6.483, "b": 8.606, "c": 6.767, "beta": 113.52}, "sites": [["Ca", "4e", 0, 0.3326, 0.25], ["Ge", "4a", 0, 0, 0], ["Si", "4e", 0, 0.6843, 0.25], ["O", "4e", 0, 0.0714, 0.25], ["O", "8f", 0.1014, 0.2063, 0.6121], ["O", "8f", 0.1887, 0.433, 0.9148]], "relaxed_in": "r²SCAN", "starting_structure": "a calculated one from the Open Quantum Materials Database"}, "values": {"gap_slope_with_pressure_meV_per_GPa": 71.2, "gap_slope_with_log_volume_eV": -10.8, "least_direct_gap_slope_with_log_volume_eV": -10.2, "hydrostatic_bulk_modulus_GPa": 152}, "ground_state": {"method": "r²SCAN", "program": "dft", "energy_above_hull_meV_per_atom": 0, "band_gap_eV": 4.56, "magnetic_order": "none"}, "notes_on_the_results": {"notes": ["With 2% less and more volume (steps of 0.02 in ln V), and the shape and atoms relaxed, the pressure changes by +3.16 and −2.91 GPa, which is a bulk modulus of 152 GPa. Each 1% of volume changes a by 0.51%, b by 0.21% and c by 0.39%, and the angles too.", "The r²SCAN gap changes by +216 meV when squeezed and by −216 meV when stretched, so dE/d ln V is −10.80 eV and dE/dP is 71.2 meV per GPa.", "The least direct gap changes by +204 meV when squeezed and by −204 meV when stretched, so its dE/d ln V is −10.19 eV and its dE/dP is 67.3 meV per GPa."]}, "run_times": {"this_property": ["r²SCAN relaxation in a fixed cell, 7 runs (16 atoms, 245 k-points): from 11 s (2 steps) to 21 s (5 steps) on 16 vCPUs (AMD EPYC), summing to 1.9 min.", "r²SCAN single point with band energies, 3 runs (16 atoms, 63 k-points, bands at 57 k-points): 10 s each on 4 vCPUs (AMD EPYC), summing to 30 s.", "Together these used 33 vCPU-minutes."]}}